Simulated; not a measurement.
{"formula": "Cs2RbInP2", "space_group": "Ibam", "property": "point defect", "of": {"defect": "Cs vacancy"}, "method": {"name": "r²SCAN+rVV10 supercell at one k-point, searched from several starting structures in PBEsol, corrected for its size, and set against HSE06's band edges", "program": "VASP 6.6.1, with our DFT code for the band edges and the permittivity, and pydefect 0.10.1 for the correction", "known_error": "This sort of defect wasn't checked systematically, but donors' levels deeper than 0.1 eV were 0.4 eV from measured ones on average, and anion vacancies' 0.6 eV, and localised holes were up to 0.8 eV too deep; formation energies were 0.5 eV off for Schottky and Frenkel pairs, nearly all in halides, and a like calculation of neutral oxygen vacancies was 0.8 eV off."}, "notes": ["Charges from +1 to −1 were calculated, in a supercell of 48 atoms whose images lie 10.4 Å apart. There, at one mean-value k-point, away from Γ, VASP relaxed five defect structures with PBEsol, and then, with r²SCAN+rVV10, the best at each charge that the defect held. A relaxation stops, often at its first step in the second functional, once it is predicted to gain under 4 meV more in the first or 8 meV in the second, and that gain is counted. One that runs out of steps may have up to 50 meV left. The size correction (after Kumagai and Oba) uses a static permittivity of 9.5 to 14.1 by axis.", "The remaining notes are on the crystal's structure and ground state.", "The gap in r²SCAN+rVV10 is typically 20 to 30% too narrow, by our tests."], "caution": "Some of these results are doubtful; see the notes after them.", "structure": {"cell": {"a": 7.793, "b": 15.658, "c": 6.931}, "sites": [["Cs", "8j", 0.2345, 0.3218, 0], ["Rb", "4a", 0, 0, 0.25], ["In", "4b", 0.5, 0, 0.25], ["P", "8j", 0.1808, 0.5909, 0]], "relaxed_in": "r²SCAN+rVV10", "starting_structure": "a calculated one from the Alexandria database"}, "values": {"host_band_gap_eV": 1.55, "stable_charges": [0, -1], "further_charges_may_be_stable": true, "transition_levels": [{"charges": "0/-1", "above_valence_band_eV": 0.35, "below_conduction_band_eV": 1.21}], "formation_energy_with_fermi_level_at_valence_band_top_eV": {"0": 1.5, "-1": 1.85}, "formation_energy_with_fermi_level_in_mid_gap_eV": 1.07, "growth_for_these_energies": {"favours_the_defect": "most", "chemical_potentials_from_elements_at_0_K_eV": {"Cs": -0.5}, "in_equilibrium_with": ["solid Cs₂P₃ from the Materials Project", "solid RbInP (structure by analogy)"]}, "opposite_growth": {"chemical_potentials_from_elements_at_0_K_eV": {"Cs": -0.17}, "in_equilibrium_with": ["solid Cs₂In₃ from the Materials Project", "solid Cs₆InP₃ (structure by analogy)", "solid Rb₆InP₃ (structure by analogy)"], "adds_to_formation_energy_eV": 0.33}, "unpaired_electrons": {"0": 1, "-1": 0}}, "ground_state": {"method": "r²SCAN+rVV10", "program": "our DFT code", "energy_above_hull_meV_per_atom": 0, "magnetic_order": "none"}, "notes_on_the_results": {"notes": ["Aligned by the mean electrostatic potential, HSE06's valence-band top lies 0.30 eV below r²SCAN+rVV10's, and its conduction-band bottom 0.11 eV above r²SCAN+rVV10's, whose gap is 1.14 eV with the supercell's settings. Unless it is said below, a deep level stays put while those edges move, so its depth changes by that edge's shift.", "At the level (0/−1) the hole is localised on a single P (one with 4 Cs, 2 In and 2 Rb neighbours). Its energy is taken from the orbital that it empties, in the distorted cell with that orbital filled, since r²SCAN would spread it out, and moves with the valence-band top from r²SCAN to HSE06. In our tests holes that spread this far over their neighbours came out 0.2 to 0.3 eV too deep in a cell of the usual size. So this acceptor may really be shallow. It isn't known whether the defect can turn positive, since no starting structure put a second hole into the first one's distortion.", "At a charge of −1, its 5 nearest P (at first 3.51 to 4.23 Å away) move about 0.05 Å outwards, its 2 nearest In (at first 3.76 Å away) move about 0.1 Å inwards, its 2 nearest Rb (at first 3.88 Å away) move about 0.2 Å inwards, and its 2 nearest Cs (at first 4.14 Å away) move about 0.35 Å inwards. At a charge of 0 the defect has the localised hole. 44% of its orbital is on one P, with 24% in all on three more P and 8% on one Rb, up to 5.8 Å away. The first P's 2 bonds to In, of 2.62 Å, lengthen by 0.04 Å, its 2 bonds to Rb, of 3.36 Å, hardly change, and its 4 bonds to Cs, of 3.61 to 4.19 Å, lengthen by between 0.07 and 0.12 Å.", "The following capture's numbers are only for information, and aren't settled, since the carrier is loosely trapped, and in GaN such a one's emission came out 0.8 eV too low. At a charge of 0 the defect can capture an electron from the conduction-band bottom, which frees 1.21 eV. The atoms then move, by 3.7 amu^½ Å in mass-weighted distance, and give 0.23 eV to phonons, so the emission peaks at 0.97 eV. Of that relaxation, 0.10 eV is the correction for the cell's size, mostly for the ions' polarisation beyond it. The motion and its forces are only those within the cell. By the forces that set off that motion, the phonons' mean energy is 17 meV, and so the Huang–Rhys factor is 13. That makes the band 0.15 eV wide at half its height in the cold, and 0.26 eV at 300 K. The two states' parabolas cross 1.0 eV up, which is the classical barrier to capture without light. Any error in HSE06's gap passes into these energies.", "With the Fermi level at the valence-band top, Rb on Cs's site and a distant vacancy of Rb together cost 0.5 eV less, so there this vacancy may turn into such a pair."]}, "run_times": {"this_property": ["Our DFT code, r²SCAN single point, 2 runs (12 atoms): 11 s (24 k-points) and 16 s (96 k-points) on 4 vCPUs (Intel Xeon).", "Our DFT code, r²SCAN single point with band energies, 3 runs (12 atoms): from 14 s (48 k-points, bands at 4 k-points) to 22 s (24 k-points, bands at 30 k-points) on 4 vCPUs (Intel Xeon), summing to 52 s.", "Our DFT code, HSE06 single point with band energies (12 atoms, 32 k-points, bands at 2 k-points): 1.7 min on 16 vCPUs (AMD EPYC).", "Our DFT code, r²SCAN DFPT Γ-point phonons, permittivity and Born charges with their ground state (12 atoms, 48 k-points, further k-points of its own for the field's response): 43 s on 16 vCPUs (AMD EPYC).", "pydefect, finite-size charge corrections, 12 runs: 2 to 5 s each on 4 vCPUs, summing to 36 s.", "Its runs, timed or not, include those on the perfect crystal, and any on an element, but not those behind its hull of competing phases."]}}